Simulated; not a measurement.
{"formula": "LaSc2Ru", "space_group": "P4/mmm", "property": "Bader charges", "method": {"name": "r²SCAN, with Bader's analysis of the density", "program": "our DFT code", "known_error": "In our tests on over 100 crystals, our DFT code's and VASP's mean charges of an element differed by 0.01 e in the median, and by about 0.3 e at most, in perchlorates, where our DFT code's match a calculation with all the electrons."}, "notes": ["A Bader charge is not an oxidation state: in a salt it's usually smaller, and in an alloy it also counts how the atoms share the space.", "Our own script averages the atoms' charges, and gives any maximum of the density on a bond between two like atoms of a non-metal or metalloid to those atoms.", "Electrons between the atoms, as in an electride, count as an atom's unless the density has a maximum there."], "structure": {"cell": {"a": 3.273, "c": 8.835}, "sites": [["La", "1a", 0, 0, 0], ["Sc", "2h", 0.5, 0.5, 0.33], ["Ru", "1b", 0, 0, 0.5]], "relaxed_in": "r²SCAN", "starting_structure": "a calculated one from the Alexandria database"}, "values": {"mean_charges_e": {"La": -0.24, "Sc": 1.27, "Ru": -2.3}, "mean_basin_volumes_Å3": {"La": 36.5, "Sc": 14.1, "Ru": 30.1}}, "ground_state": {"method": "r²SCAN", "program": "our DFT code", "energy_above_hull_meV_per_atom": 41, "magnetic_order": "none"}, "run_times": {"this_property": ["Our DFT code, r²SCAN single point with Bader charges (4 atoms, 2,250 k-points): 17 s on 4 vCPUs (AMD EPYC)."]}}